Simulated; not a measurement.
{"material": "MoIr3", "space_group": "P6_3/mmc (194)", "method": "Plane-wave PAW DFT in our DFT code, on a perfect, fully ordered crystal, which may really be disordered, or stable only at another pressure or temperature. The main method, r²SCAN, relaxed it at 0 K within its space group, and searched its primitive cell for a lower electronic or magnetic state. Its Fermi surface is in r²SCAN, PBEsol, LAK (the meta-GGA of Lebeda, Aschebrock and Kümmel), HSE06 and r²SCAN with spin–orbit coupling, all from that structure and any moments, with no further search. Spin–orbit coupling is left out unless it's named. The interpolated bands were cut into sheets at a row of energies, for a thermal mean at 295 K, and Chambers's formula was summed over the electrons' semiclassical orbits on them, without magnetic breakdown. Except in any section on phonons, the scattering isn't calculated. Every state is assumed to have either the same mean free path λ or the same relaxation time, whose size then cancels from the weak-field Hall coefficient. In r²SCAN with spin–orbit coupling the sheets are the program's coarser ones, since the run with the usual ones failed. The Hall tensors for assumed scattering in r²SCAN with spin–orbit coupling, at 295 K, and any bands' parts of them, come instead from further runs, in which our own code summed the weak-field limit of Chambers's formula over the sheets' triangles, with no orbits. Those sheets were cut at the usual accuracy, though in r²SCAN with spin–orbit coupling without the program's optional refinement.", "definitions": "The Hall tensor R is that of E = (R B) × J, and is negative for electrons. Its mean is a third of its trace. The Hall density is 1/|eR|, from that mean, and counts the carriers only for a single round pocket. ρλ is the resistivity times an equal path, and its mean is that of the mean conductivity. The Hall mobility is the size of the mean R over the mean resistivity, so in an anisotropic metal it mixes directions. It's left out where the anisotropy is extreme, or puts it above the mobility for every choice of axes. The ballistic conductance is per area of the named plane. x lies along a, y in the plane of a and b, and z at right angles to both.", "tests": "Our tests, as shares of a Hall tensor's largest component (or of 0.5e-10 m³/C, if that is more), for assumed scattering: in the main method, finer meshes and sheets moved about 4,000 metals' tensors at 0 K by a median 0.3%, about one in 100 by over 10%, and the worst by 56%. Our own sum over the triangles stands in for the orbits where the usual sheets failed, where ρλ differs over tenfold between directions, or where the tensors at 0 and 295 K lie very far apart. In PBEsol, VASP with BoltzTraP2 repeated 131 cells of up to 8 atoms within a median 2.5% for equal paths and 5% for equal times, though a tenth were over about 20% off, and the worst 73%. The finer settings moved the mean transverse magnetoresistance at 100 T nm by a median 0.3% of itself and up to 20%, where it's over 0.001%. HSE06's k-mesh is twice as coarse as the others', and neither it nor the phonons' meshes were tested.", "lab_check": "Our Hall coefficients missed their lab check, which was fixed beforehand for equal paths. In 15 nonmagnetic compounds at room temperature, two of them silicides and none an aluminide, the main method's differed from the measured ones by a median 59%, with one sign wrong, and 5 of 14 elements' signs were wrong too. For equal times the compounds' differed by 57%, with no sign wrong. With the phonons' own scattering they differed by 39%, with no sign wrong, in the 14 that gave a value. Most of the measurements are of films or were read off figures, and three doubtful ones were left out. Other studies of three of our worst misses, which we looked for only afterwards, differ from those used by up to tenfold and lie nearer to ours, so these figures may overstate our errors up to twofold.", "series": ["The Ir–Mo system: Hall coefficients"], "doubts": ["Some of these results are doubtful; see the notes after them."], "with_the_phonons'_scattering": {"method": "The linearised Boltzmann equation was solved at 295 K, at each functional's own 0 K lattice and without spin–orbit coupling, with harmonic phonons and their couplings from density-functional perturbation theory. It leaves out thermal expansion, anharmonicity, defects and all other scattering. The mean free path is ρλ over the resistivity, averaged over three axes.", "by_method": {"r²SCAN": {"Hall_coefficient_1e-10_m3_C": {"field along a": 3.82, "field along c": 5.31, "mean": 4.32}, "resistivity_uohm_cm": {"along a": 14.9, "along c": 14.3, "mean": 14.7}, "mean_free_path_nm": 6.27, "Hall_mobility_cm2_V_s": 29.0, "cell_lengths_A": [5.503, 5.503, 4.388]}}, "the_resistivity's_lab_check": "This method missed its lab check. At room temperature the main method differed from the measured phonon-limited resistivities of 10 compounds by a factor of 1.6 on average (7 too low). Studies of one compound can differ by 70%. It differed from 16 less certain values, most of which include defects' resistance, by a factor of 1.9 on average (15 too low)."}, "Hall_coefficient_at_295_K_for_assumed_scattering_1e-10_m3_C": {"r²SCAN": {"equal_mean_free_paths": {"field along a": -0.286, "field along c": 1.93, "mean": 0.451}, "equal_relaxation_times": {"field along a": 2.1, "field along c": 4.01, "mean": 2.74}}, "PBEsol": {"equal_mean_free_paths": {"field along a": -0.245, "field along c": 1.88, "mean": 0.464}, "equal_relaxation_times": {"field along a": 2.08, "field along c": 3.9, "mean": 2.68}}, "LAK": {"equal_mean_free_paths": {"field along a": -0.406, "field along c": 1.87, "mean": 0.354}, "equal_relaxation_times": {"field along a": 1.86, "field along c": 3.74, "mean": 2.49}}, "HSE06": {"equal_mean_free_paths": {"field along a": -0.433, "field along c": 1.99, "mean": 0.374}, "equal_relaxation_times": {"field along a": 1.68, "field along c": 3.74, "mean": 2.37}}, "r²SCAN with spin–orbit coupling": {"equal_mean_free_paths": {"field along a": -0.556, "field along c": 2.21, "mean": 0.365}, "equal_relaxation_times": {"field along a": 1.62, "field along c": 3.98, "mean": 2.41}}}, "its_mean_for_equal_paths": {"sign": "All 5 methods with a value have it positive, though they share that assumption.", "range_across_methods_1e-10_m3_C": 0.11, "as_percent_of_their_mean_size": 27.0}, "from_that_mean": {"r²SCAN": {"sign": "as of holes", "Hall_density_1e22_per_cm3": 13.8, "Hall_density_per_atom": 1.99, "Hall_mobility_for_each_nm_of_path_cm2_V_s": 0.492}, "PBEsol": {"sign": "as of holes", "Hall_density_1e22_per_cm3": 13.5, "Hall_density_per_atom": 1.94, "Hall_mobility_for_each_nm_of_path_cm2_V_s": 0.506}, "LAK": {"sign": "as of holes", "Hall_density_1e22_per_cm3": 17.6, "Hall_density_per_atom": 2.54, "Hall_mobility_for_each_nm_of_path_cm2_V_s": 0.379}, "HSE06": {"sign": "as of holes", "Hall_density_1e22_per_cm3": 16.7, "Hall_density_per_atom": 2.4, "Hall_mobility_for_each_nm_of_path_cm2_V_s": 0.391}, "r²SCAN with spin–orbit coupling": {"sign": "as of holes", "Hall_density_1e22_per_cm3": 17.1, "Hall_density_per_atom": 2.46, "Hall_mobility_for_each_nm_of_path_cm2_V_s": 0.372}}, "by_band_in_r²SCAN_for_equal_paths": {"about": "The bands near the Fermi level, upwards in energy, but for those with next to no part. Two that a screw axis sticks together on a face of the zone count as one.", "bands": [{"percent_of_the_conductivity": 1.9, "part_of_the_mean_Hall_coefficient_1e-10_m3_C": 0.239}, {"percent_of_the_conductivity": 16.8, "part_of_the_mean_Hall_coefficient_1e-10_m3_C": 1.03}, {"percent_of_the_conductivity": 64.4, "part_of_the_mean_Hall_coefficient_1e-10_m3_C": 0.371}, {"percent_of_the_conductivity": 16.9, "part_of_the_mean_Hall_coefficient_1e-10_m3_C": -1.19}]}, "magnetoresistance": {"about": "The rise of the resistivity in a field, in % and to no finer than 0.001, for equal paths. It depends only on the field times the path. A mean is over fields and currents along x, y and z. These values have no lab check.", "transverse_mean": {"r²SCAN": {"100 T nm": 0.84, "1000 T nm": 29.0}, "PBEsol": {"100 T nm": 0.86, "1000 T nm": 29.0}, "LAK": {"100 T nm": 0.84, "1000 T nm": 29.0}, "HSE06": {"100 T nm": 0.82, "1000 T nm": 28.0}, "r²SCAN with spin–orbit coupling": {"100 T nm": 1.5, "1000 T nm": 40.0}}, "longitudinal_mean": {"r²SCAN": {"100 T nm": 0.2, "1000 T nm": 4.6}, "PBEsol": {"100 T nm": 0.2, "1000 T nm": 4.6}, "LAK": {"100 T nm": 0.2, "1000 T nm": 4.6}, "HSE06": {"100 T nm": 0.2, "1000 T nm": 4.7}, "r²SCAN with spin–orbit coupling": {"100 T nm": 0.19, "1000 T nm": 4.6}}, "in_r²SCAN_at_100_T_nm": {"field along x": {"current along x": 0.26, "current along y": 0.79, "current along z": 0.78}, "field along y": {"current along x": 0.8, "current along y": 0.25, "current along z": 0.78}, "field along z": {"current along x": 0.94, "current along y": 0.94, "current along z": 0.086}}}, "Fermi_surface": {"r²SCAN": {"rho_lambda_1e-16_ohm_m2": {"along a": 9.6, "along c": 8.44, "mean": 9.18}, "mean_speed_1e5_m_s": 5.76, "ballistic_conductance_1e15_S_m2": {"(0001)": 0.775, "(10-10)": 0.763, "(11-20)": 0.758, "(10-11)": 0.858}}, "PBEsol": {"rho_lambda_1e-16_ohm_m2": {"along a": 9.58, "along c": 8.46, "mean": 9.17}, "mean_speed_1e5_m_s": 5.56, "ballistic_conductance_1e15_S_m2": {"(0001)": 0.774, "(10-10)": 0.763, "(11-20)": 0.759, "(10-11)": 0.858}}, "LAK": {"rho_lambda_1e-16_ohm_m2": {"along a": 9.76, "along c": 8.56, "mean": 9.32}, "mean_speed_1e5_m_s": 5.78, "ballistic_conductance_1e15_S_m2": {"(0001)": 0.762, "(10-10)": 0.752, "(11-20)": 0.747, "(10-11)": 0.845}}, "HSE06": {"rho_lambda_1e-16_ohm_m2": {"along a": 10.0, "along c": 8.76, "mean": 9.57}, "mean_speed_1e5_m_s": 6.5, "ballistic_conductance_1e15_S_m2": {"(0001)": 0.746, "(10-10)": 0.734, "(11-20)": 0.729, "(10-11)": 0.824}}, "r²SCAN with spin–orbit coupling": {"rho_lambda_1e-16_ohm_m2": {"along a": 10.3, "along c": 8.96, "mean": 9.81}, "mean_speed_1e5_m_s": 5.26, "ballistic_conductance_1e15_S_m2": {"(0001)": 0.731, "(10-10)": 0.717, "(11-20)": 0.708, "(10-11)": 0.804}}}, "at_0_K": {"Hall_coefficient_1e-10_m3_C": {"r²SCAN": {"equal_mean_free_paths": {"field along a": -0.468, "field along c": 1.94, "mean": 0.333}, "equal_relaxation_times": {"field along a": 2.09, "field along c": 4.03, "mean": 2.73}}}, "largest_change_of_a_component_with_finer_meshes_and_sheets_in_r²SCAN": {"equal_mean_free_paths": {"1e-10_m3_C": 0.001, "percent_of_the_largest_component": 0.0}, "equal_relaxation_times": {"1e-10_m3_C": 0.003, "percent_of_the_largest_component": 0.1}}}, "copper_calculated_likewise": {"Hall_coefficient_at_295_K_1e-10_m3_C": {"with_the_phonons'_scattering": {"r²SCAN": -0.399, "PBEsol": -0.389, "RPBE": -0.477}, "equal_mean_free_paths": {"r²SCAN": -0.357, "PBEsol": -0.358, "LAK": -0.35, "HSE06": -0.375}, "equal_relaxation_times": {"r²SCAN": -0.452, "PBEsol": -0.453, "LAK": -0.444, "HSE06": -0.472}}, "transverse_magnetoresistance_at_100_T_nm_percent": {"r²SCAN": 0.027, "PBEsol": 0.027, "LAK": 0.027, "HSE06": 0.028}}, "structure_in_r²SCAN": {"conventional_cell": {"lengths_A": [5.5031, 5.5031, 4.3884], "angles_deg": [90.0, 90.0, 120.0]}, "primitive_vectors_A": [[5.5031, 0.0, 0.0], [-2.7516, 4.7659, 0.0], [0.0, 0.0, 4.3884]], "fractional_sites": [["Mo", 0.3333, 0.6667, 0.25], ["Mo", 0.6667, 0.3333, 0.75], ["Ir", 0.8337, 0.6674, 0.25], ["Ir", 0.3326, 0.1663, 0.25], ["Ir", 0.8337, 0.1663, 0.25], ["Ir", 0.1663, 0.3326, 0.75], ["Ir", 0.6674, 0.8337, 0.75], ["Ir", 0.1663, 0.8337, 0.75]]}, "notes_on_the_results": {"doubts": ["In HSE06 the program warned of a possible lower state, with a gap or unpaired spins, though true metals can get that warning too. None was searched for.", "For a field along at least one axis, the Hall coefficient's sign depends on the scattering.", "In r²SCAN its bands' parts of the mean Hall coefficient for equal paths nearly cancel, so unequal scattering could change even its sign."]}, "run_times": ["r²SCAN relaxation of the crystal, with a search for lower electronic states, in our DFT code (8 atoms): 154 s on 32 vCPUs (Intel Xeon).", "r²SCAN Fermi sheets at 295 K, with their orbits in a magnetic field, in our DFT code (8 atoms): 396 s on 16 vCPUs (Intel Xeon).", "r²SCAN Fermi sheets at 0 K, with their orbits in a magnetic field, in our DFT code, 2 runs (8 atoms): 29 to 49 s each on 16 vCPUs (AMD EPYC, Intel Xeon).", "PBEsol Fermi sheets at 295 K, with their orbits in a magnetic field, in our DFT code (8 atoms): 117 s on 16 vCPUs (Intel Xeon).", "LAK Fermi sheets at 295 K, with their orbits in a magnetic field, in our DFT code (8 atoms): 129 s on 16 vCPUs (Intel Xeon).", "HSE06 Fermi sheets at 295 K, with their orbits in a magnetic field, in our DFT code (8 atoms): 348 s on 16 vCPUs (AMD EPYC 9755).", "r²SCAN with spin–orbit coupling Fermi sheets at 295 K, with their orbits in a magnetic field, in our DFT code, in which at least one calculation stopped for want of memory: 208 s on 16 vCPUs (Intel Xeon).", "r²SCAN with spin–orbit coupling Fermi sheets at 295 K, with their orbits in a magnetic field, in our DFT code (8 atoms): 62 s on 16 vCPUs (AMD EPYC).", "r²SCAN phonons and their Hall coefficient, in our DFT code (8 atoms): 1,021 s on 32 vCPUs (AMD EPYC).", "r²SCAN with spin–orbit coupling Fermi sheets at 295 K, for the sum over their triangles, in our DFT code (8 atoms): 164 s on 16 vCPUs (Intel Xeon)."]}